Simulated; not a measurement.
{"formula": "Sc7Al3", "space_group": "Immm", "property": "magnetic ground state among collinear orders", "method": {"name": "r²SCAN", "program": "dft", "known_error": "On metals with no moment on V to Ni or in an f shell in our tests, it told rightly whether a magnet has a net moment or is an antiferromagnet in 4 of 7, gave moments to 7 of 18 that have no magnetic order, and made weak magnets' moments several times too large. Its competing phases and elements may have used any of our builds. Put on one zero, their energies agreed within 0.13 meV per atom in nine of ten, but about one magnetic run in fifty ended in another state."}, "notes": ["The moments are spins alone, and a site's is that within a sphere whose radius is about 0.4 of its atom's shortest bond.", "A label such as Sc1 counts that element's sites, in the structure's order.", "The polarisation is averaged over about 0.1 eV."], "caution": "Some of these results are doubtful; see the notes after them.", "values": {"magnetic_order": "ferromagnetic", "kind_of_order_is_decided_in_this_method": false, "net_moment_μB_per_formula_unit": 3.02, "magnetisation_T": 0.16, "site_moments_μB": {"Sc1": 0.22, "Sc2": 0.2, "Sc3": 0.34, "Al1": -0.05, "Al2": -0.04}, "spin_polarisation_at_fermi_level_percent": 49, "list_of_orders": [{"order": "parallel spins", "energy_meV_per_magnetic_atom": 0}, {"order": "spins opposed in half of the Sc2–Sc2 pairs at 4.17 Å (0.2 μB on only 3/7 of the Sc)", "energy_meV_per_magnetic_atom": 3.4}, {"order": "spins opposed in all of the Sc2–Sc3 pairs at 3.19 Å, none of the Sc3–Sc3 pairs at 3.22 Å and all of the Sc2–Sc2 pairs at 4.17 Å", "energy_meV_per_magnetic_atom": 4.5}]}, "structure": {"cell": {"a": 4.748, "b": 6.2, "c": 14.668}, "sites": [["Sc", "2a", 0, 0, 0], ["Sc", "4j", 0.5, 0, 0.2994], ["Sc", "8l", 0, 0.2466, 0.3901], ["Al", "2d", 0.5, 0, 0.5], ["Al", "4i", 0, 0, 0.1985]], "relaxed_in": "r²SCAN", "starting_structure": "a calculated one from the Alexandria database"}, "ground_state": {"method": "r²SCAN", "program": "dft", "energy_above_hull_meV_per_atom": 16}, "notes_on_the_results": {"notes": ["By their coarse meshes of k-points, the list's energies can be several meV off.", "The magnetic order is undecided, since the lowest states are too close to rank with confidence. One of them has opposed spins and no net moment, and the values are for another. DFT often gives a metal weak moments that the real one lacks, so this one's may not be real.", "This is the lowest state found from 16 collinear starts. The list's distances and energies, per Sc, are from rougher runs with fewer k-points, on the structure relaxed from parallel spins. With the two compared states relaxed and with the full k-points, the best other state lies 3.2 meV per Sc higher. The list leaves out further states, from +11.7 up."]}}